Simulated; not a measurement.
{"material": "amorphous SiO₂/largely crystalline HfO₂ with an oxide layer of 50% Ba and 50% Y", "family": "dipole layers between amorphous silica and largely crystalline hafnia", "design": {"dopant": "Y", "codopant": "Ba", "share": 50}, "added_cations_1e14_per_cm2": {"Ba": 3.63, "Y": 3.63}, "method": "Learned potentials made this structure. NEP89 quenched the two films, and PET-MAD relaxed them, and then, with every mass set to 25 u, melted the middle of the stack at 5000 K, held it at 3200 K for 4.5 ps, cooled it to 1400 K in 9 ps and then to 100 K, and relaxed it. r²SCAN at 500 eV (PAW, Γ point, dipole correction) then relaxed it for up to 12 steps, towards 0.12 eV/Å. Atoms tagged 0 stayed where the potentials put them, and those tagged 2 moved as one body. The undoped stacks' and crystalline oxides' values were calculated beforehand in the DFT code, with the same PAW files. A threshold shift is the vacuum step of a blank, which is the same stack with a layer of HfO₂, less this stack's.", "check_against_measurements": "This method missed its check: for six elements, differences between mean shifts were 0.32 V off, where 0.25 was allowed and predicting no change gives 0.44. That supports a large change's direction, and not its size. The other quantities are unchecked. No measured shift was compared for Ba. Measured with Y alone, in other stacks: −0.14 V for 0.1 nm of its oxide, and −0.22 V for 0.7 nm (Zheng et al., IEEE Transactions on Electron Devices, 2022).", "limits": "There is no silicon channel, gate metal or fixed charge, and the layer was put at the interface by hand. The potentials have no explicit long-range electrostatics. PET-MAD's energies favour large dipoles more than r²SCAN's do, so it probably exaggerates differences between layers. The slab's free faces can set its gap. The melt's height is fixed by an assumed volume for each oxide, which the added thickness mostly repeats.", "note": "This is one small glass. Its step scatters from glass to glass by 0.6 to 1.2 V, depending on the layer, so only the mean of many is a prediction. A state's shares are as the DFT code divides it among the atoms, and another division would give other shares.", "zero_of_the_shifts": "The blank only adds HfO₂ to HfO₂, which should shift nothing, yet its vacuum step lies 0.26 ± 0.05 V from that of the stack with no layer, for an unknown cause. So the zero of these shifts is unsure by about that much, and those from the blank were mostly more negative than the measured ones.", "threshold_shift_of_all_cells_V": {"mean": -1.091, "standard_error": 0.063, "cells": 128, "mean_from_the_stack_with_no_layer": -0.827}, "r2SCAN": {"vacuum_step_hafnia_less_silica_eV": -0.5, "slab_gap_eV": 4.256, "highest_filled_state_shares": {"O": 0.95, "Si": 0.0, "Hf": 0.05, "Ba": 0.0, "Y": 0.0}, "lowest_empty_state_shares": {"O": 0.67, "Si": 0.14, "Hf": 0.05, "Ba": 0.05, "Y": 0.09}, "threshold_shift_V": -1.18, "largest_force_left_eV_per_angstrom": 0.092, "dopants": {"Ba": {"effective_coordination_number": 6.36, "oxygen_bond_angstrom": 2.752, "share_of_its_oxygens_on_Si": 0.96, "share_of_its_oxygens_on_Hf": 0.17}, "Y": {"effective_coordination_number": 5.15, "oxygen_bond_angstrom": 2.251, "share_of_its_oxygens_on_Si": 0.75, "share_of_its_oxygens_on_Hf": 0.3}}, "Si_O_Si_bridges": 38, "oxygens_on_one_Si": 20, "O_O_bonds": 0}, "structure_from_the_learned_potentials": {"cell_angstrom": [10.5, 10.5, 30.0], "elements": "O O Si O O Si O Si Si O O O Si O O O O O O O O O O Si O O O O O Si Si O Si Si O O O O Si O O O O Si Si O Si Si Si O O Si Si O Si O O O Si O O O Si O Si O O Si O O O Si O O Hf O O O Hf O Hf O O O O O O Hf O O Hf O O O O O Hf O Hf O Hf O Hf O Hf Hf O Hf Hf Hf O Hf O O Hf O O Hf O Hf O Hf O O O O O O O O Hf Hf O Hf O O O O Hf O Hf O O O O Ba Y O O Y Ba O Ba O Ba O Y O O O Y O", "tags": "101110010000011110111100011001100101111000100010100000101101001000011010121221211211122112111121122211222212222121212122112212211112111222211212111111111111111111", "positions_angstrom": [[6.808, 7.615, 11.672], [4.267, 9.809, 9.034], [3.194, 4.101, 13.174], [9.777, 3.05, 14.176], [3.433, 5.621, 12.817], [1.011, 0.326, 6.987], [6.202, 9.382, 7.114], [7.602, 0.263, 12.286], [4.406, 6.244, 7.456], [1.91, 1.123, 5.885], [3.037, 5.492, 7.846], [6.726, 3.792, 5.426], [10.164, 8.204, 6.874], [1.09, 6.679, 10.345], [1.365, 1.286, 14.218], [2.665, 1.261, 10.246], [8.733, 3.981, 11.466], [7.624, 4.59, 7.844], [2.33, 9.304, 10.761], [6.168, 10.026, 12.54], [6.147, 2.473, 15.639], [0.854, 2.37, 11.871], [8.337, 10.475, 8.104], [10.288, 6.881, 9.416], [7.386, 8.302, 9.153], [1.912, 3.764, 9.633], [8.359, 9.713, 11.208], [5.408, 3.419, 7.708], [9.9, 5.67, 8.41], [0.633, 8.04, 14.826], [6.021, 8.386, 12.92], [10.489, 1.35, 7.692], [3.357, 1.663, 6.412], [2.125, 2.674, 10.828], [8.288, 2.269, 6.772], [4.997, 7.779, 17.331], [1.693, 3.942, 13.794], [3.67, 9.611, 15.934], [7.904, 8.225, 10.651], [9.252, 4.658, 5.922], [2.946, 2.609, 7.693], [0.332, 9.541, 6.261], [1.753, 8.187, 13.642], [2.288, 4.052, 8.021], [7.985, 3.82, 6.454], [8.599, 2.178, 9.408], [7.882, 2.945, 10.676], [4.647, 9.438, 7.493], [2.782, 10.274, 9.574], [0.233, 6.815, 6.239], [1.908, 10.267, 8.211], [6.268, 4.406, 8.697], [8.918, 1.454, 8.011], [4.84, 5.424, 6.09], [4.661, 3.044, 15.826], [10.433, 8.205, 8.488], [6.791, 8.052, 14.27], [6.505, 3.701, 10.108], [7.622, 9.087, 7.768], [9.15, 7.204, 10.601], [4.16, 0.255, 6.64], [5.475, 5.844, 8.664], [0.706, 2.652, 13.576], [4.175, 7.852, 7.246], [10.364, 5.351, 6.877], [8.543, 8.26, 6.715], [1.026, 4.237, 7.02], [4.968, 9.38, 16.915], [4.444, 8.185, 12.895], [4.233, 2.712, 5.496], [7.318, 1.685, 11.608], [5.255, 3.833, 6.111], [2.091, 8.368, 18.539], [6.71, 0.789, 24.514], [6.914, 2.478, 20.465], [6.713, 4.288, 24.524], [1.458, 0.787, 24.514], [8.119, 1.234, 19.657], [2.754, 9.529, 24.145], [10.181, 9.336, 18.85], [6.936, 5.916, 20.457], [9.48, 2.537, 22.755], [5.501, 1.004, 20.913], [9.166, 0.978, 16.755], [5.658, 2.558, 18.824], [9.151, 7.789, 24.566], [6.758, 6.035, 22.562], [4.571, 4.32, 18.824], [8.173, 4.132, 20.587], [6.754, 9.539, 22.557], [1.704, 6.355, 20.504], [0.202, 0.708, 20.864], [0.37, 7.783, 20.926], [5.66, 7.521, 20.643], [6.759, 2.545, 22.56], [1.475, 0.76, 18.517], [9.707, 4.61, 19.34], [1.506, 6.033, 22.562], [2.756, 2.533, 24.148], [6.71, 7.79, 24.515], [4.207, 7.829, 19.302], [0.596, 6.037, 18.767], [8.006, 9.535, 24.14], [4.226, 9.531, 22.755], [0.092, 0.787, 23.04], [8.007, 2.535, 24.144], [2.922, 8.052, 20.833], [8.007, 6.036, 24.147], [2.755, 6.03, 24.15], [0.092, 7.786, 23.041], [3.9, 7.783, 24.572], [4.23, 1.142, 19.452], [3.904, 4.281, 24.574], [6.152, 5.608, 18.547], [5.341, 7.783, 23.044], [8.836, 7.596, 16.849], [4.229, 6.033, 22.761], [9.729, 0.806, 18.643], [1.458, 7.782, 24.517], [0.095, 4.286, 23.045], [3.419, 5.933, 19.345], [1.4, 9.524, 20.277], [9.151, 0.783, 24.565], [9.478, 9.537, 22.749], [5.549, 4.343, 20.813], [3.899, 0.778, 24.568], [1.509, 2.543, 22.561], [1.038, 6.867, 15.889], [0.714, 4.378, 20.852], [2.781, 0.61, 20.689], [0.298, 7.772, 17.685], [5.346, 4.285, 23.048], [7.517, 5.09, 15.483], [1.434, 2.3, 20.377], [3.139, 2.966, 19.475], [4.231, 2.535, 22.761], [1.505, 9.534, 22.558], [9.154, 4.284, 24.568], [5.34, 0.783, 23.042], [8.493, 6.339, 19.289], [7.713, 5.961, 17.208], [1.462, 4.286, 24.522], [8.796, 4.284, 17.56], [9.479, 6.036, 22.758], [8.459, 0.275, 13.632], [4.19, 0.648, 13.759], [2.638, 7.351, 11.739], [9.714, 8.084, 14.061], [4.546, 9.902, 18.476], [8.267, 9.382, 15.462], [8.688, 5.702, 13.215], [4.249, 3.54, 14.273], [3.756, 6.746, 15.262], [3.613, 1.865, 16.219], [0.289, 10.081, 12.299], [0.507, 9.27, 15.96], [1.906, 0.489, 16.401], [3.32, 3.12, 11.866], [6.343, 9.937, 16.368], [4.408, 4.326, 16.807], [8.264, 2.889, 15.806], [10.456, 2.733, 19.033]]}, "structure_after_r2SCAN": {"cell_angstrom": [10.5, 10.5, 30.0], "elements": "O O Si O O Si O Si Si O O O Si O O O O O O O O O O Si O O O O O Si Si O Si Si O O O O Si O O O O Si Si O Si Si Si O O Si Si O Si O O O Si O O O Si O Si O O Si O O O Si O O Hf O O O Hf O Hf O O O O O O Hf O O Hf O O O O O Hf O Hf O Hf O Hf O Hf Hf O Hf Hf Hf O Hf O O Hf O O Hf O Hf O Hf O O O O O O O O Hf Hf O Hf O O O O Hf O Hf O O O O Ba Y O O Y Ba O Ba O Ba O Y O O O Y O", "tags": "101110010000011110111100011001100101111000100010100000101101001000011010121221211211122112111121122211222212222121212122112212211112111222211212111111111111111111", "positions_angstrom": [[6.832, 7.586, 11.636], [4.267, 9.809, 9.034], [3.267, 4.093, 13.012], [9.855, 3.084, 14.038], [3.523, 5.607, 12.661], [1.011, 0.326, 6.987], [6.202, 9.382, 7.114], [7.612, 0.269, 12.222], [4.406, 6.244, 7.456], [1.91, 1.123, 5.885], [3.037, 5.492, 7.846], [6.726, 3.792, 5.426], [10.164, 8.204, 6.874], [1.116, 6.663, 10.29], [1.427, 1.289, 14.07], [2.695, 1.274, 10.174], [8.752, 3.941, 11.432], [7.624, 4.59, 7.844], [2.347, 9.331, 10.75], [6.217, 9.984, 12.509], [6.189, 2.385, 15.371], [0.874, 2.381, 11.769], [8.337, 10.475, 8.104], [10.288, 6.881, 9.416], [7.386, 8.302, 9.153], [1.871, 3.784, 9.595], [8.37, 9.72, 11.151], [5.408, 3.419, 7.708], [9.9, 5.67, 8.41], [0.625, 8.008, 14.581], [6.045, 8.349, 12.885], [10.489, 1.35, 7.692], [3.357, 1.663, 6.412], [2.131, 2.674, 10.747], [8.288, 2.269, 6.772], [5.126, 7.752, 17.016], [1.776, 3.948, 13.651], [3.778, 9.554, 15.608], [7.923, 8.221, 10.641], [9.252, 4.658, 5.922], [2.946, 2.609, 7.693], [0.332, 9.541, 6.261], [1.774, 8.159, 13.438], [2.288, 4.052, 8.021], [7.985, 3.82, 6.454], [8.599, 2.178, 9.408], [7.858, 2.934, 10.664], [4.647, 9.438, 7.493], [2.79, 10.278, 9.557], [0.233, 6.815, 6.239], [1.908, 10.267, 8.211], [6.268, 4.406, 8.697], [8.918, 1.454, 8.011], [4.84, 5.424, 6.09], [4.728, 2.979, 15.6], [10.433, 8.205, 8.488], [6.811, 7.997, 14.223], [6.494, 3.712, 10.106], [7.622, 9.087, 7.768], [9.164, 7.198, 10.585], [4.16, 0.255, 6.64], [5.475, 5.844, 8.664], [0.774, 2.667, 13.463], [4.175, 7.852, 7.246], [10.364, 5.351, 6.877], [8.543, 8.26, 6.715], [1.026, 4.237, 7.02], [5.057, 9.351, 16.614], [4.471, 8.174, 12.797], [4.233, 2.712, 5.496], [7.241, 1.669, 11.541], [5.255, 3.833, 6.111], [2.138, 8.287, 18.19], [6.809, 0.762, 24.152], [6.992, 2.456, 20.124], [6.812, 4.262, 24.162], [1.558, 0.76, 24.152], [8.206, 1.2, 19.378], [2.854, 9.503, 23.783], [10.233, 9.301, 18.545], [7.046, 5.9, 20.121], [9.579, 2.51, 22.392], [5.584, 0.982, 20.551], [9.185, 0.907, 16.494], [5.753, 2.541, 18.479], [9.251, 7.762, 24.204], [6.857, 6.009, 22.2], [4.649, 4.288, 18.539], [8.253, 4.108, 20.227], [6.854, 9.512, 22.194], [1.787, 6.322, 20.145], [0.292, 0.687, 20.519], [0.468, 7.75, 20.558], [5.757, 7.497, 20.32], [6.858, 2.519, 22.198], [1.544, 0.687, 18.229], [9.786, 4.552, 18.978], [1.606, 6.006, 22.2], [2.856, 2.506, 23.786], [6.81, 7.763, 24.153], [4.316, 7.792, 18.99], [0.684, 5.96, 18.422], [8.105, 9.509, 23.778], [4.326, 9.505, 22.392], [0.192, 0.76, 22.678], [8.106, 2.508, 23.782], [3.016, 8.044, 20.473], [8.106, 6.009, 23.785], [2.855, 6.004, 23.787], [0.191, 7.759, 22.679], [3.999, 7.756, 24.21], [4.318, 1.121, 19.095], [4.004, 4.255, 24.212], [6.211, 5.604, 18.244], [5.44, 7.757, 22.682], [8.873, 7.547, 16.54], [4.328, 6.007, 22.399], [9.798, 0.763, 18.362], [1.558, 7.756, 24.155], [0.195, 4.26, 22.682], [3.498, 5.909, 19.006], [1.506, 9.506, 19.933], [9.25, 0.757, 24.203], [9.577, 9.51, 22.387], [5.637, 4.323, 20.473], [3.998, 0.751, 24.205], [1.608, 2.516, 22.199], [0.977, 6.79, 15.596], [0.793, 4.346, 20.499], [2.879, 0.608, 20.347], [0.305, 7.714, 17.427], [5.445, 4.259, 22.686], [7.473, 5.008, 15.208], [1.525, 2.278, 20.032], [3.215, 2.936, 19.116], [4.331, 2.509, 22.399], [1.604, 9.507, 22.196], [9.254, 4.257, 24.206], [5.44, 0.757, 22.68], [8.594, 6.318, 18.94], [7.728, 5.928, 16.883], [1.561, 4.259, 24.16], [8.825, 4.25, 17.228], [9.578, 6.009, 22.396], [8.506, 0.353, 13.532], [4.179, 0.659, 13.457], [2.71, 7.338, 11.62], [9.724, 8.142, 13.795], [4.553, 9.854, 18.152], [8.332, 9.409, 15.324], [8.73, 5.717, 13.116], [4.315, 3.462, 14.056], [3.705, 6.698, 15.123], [3.688, 1.813, 16.045], [0.301, 10.111, 12.196], [0.552, 9.227, 15.713], [2.022, 0.39, 16.159], [3.368, 3.118, 11.71], [6.428, 9.999, 16.185], [4.481, 4.297, 16.53], [8.286, 2.803, 15.551], [10.55, 2.692, 18.664]]}, "run_times": ["melt and quench of 2 cells with the learned potential PET-MAD, 64 runs (162 atoms): 2,029 to 4,530 s each on 4 vCPUs (AMD EPYC, Intel Xeon).", "r²SCAN relaxation, 128 runs (162 atoms): 105 to 1,453 s each on 16 vCPUs (AMD EPYC, Intel Xeon).", "HSE06 single point, 4 runs (162 atoms): 361 to 460 s each on 16 vCPUs (AMD EPYC)."]}